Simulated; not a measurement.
{"defect": "a dangling bond on C, backed by three Si", "passivant": "H", "place": "1.0 Å into the 4H-SiC from interface 2, the C face, (000-1), of 4H-SiC under SiO₂", "stack": "SiO₂ on the polar faces of 4H-SiC (model 2)", "series": ["one dangling bond's passivants (at H185, a dangling bond on C, backed by three Si) in a stack of SiO₂ on the polar faces of 4H-SiC (model 2), by the passivant", "H on the dangling bonds in a stack of SiO₂ on the polar faces of 4H-SiC (model 2)"], "model": "The clean cell has 280 atoms and is 11.1 × 11.1 Å in the plane. It repeats 15 Å of 4H-SiC and 11 Å of amorphous SiO₂, with no vacuum. In the plane the 4H-SiC has r²SCAN's lattice constant (a = 3.078 Å). The film is one small, fully bonded network of about 2.3 g/cm³, which stands in for the glass. Interface 1 has 11 Si–O bonds to the film, with one C adatom on three Si. Interface 2 has six C–Si and three C–O bonds to the film. The cell is one of 48 networks that were annealed by switching bonds under a model of springs, with eight H atoms on chosen sorts of site. The learned potential PET-MAD relaxed the lowest, and r²SCAN chose among eight for a low energy, a clean gap, a small field in the channel and a usual density. The cell was aged until 47 anneals and pushes with PET-MAD proposed nothing that r²SCAN put 0.01 eV lower. r²SCAN then relaxed its atoms and its period. A real interface has many local structures, and this is only one. The disorder of so small a cell leaves a built-in field of about 0.6 V/nm in the film, in HSE06, which shifts its levels with depth.", "method": "Plane-wave PAW DFT in our DFT code, with waves that fade out about a cutoff of 510 eV and end at 561, the one k-point (¼, ¼, ¼) and 0.01 eV of Gaussian smearing. The meta-GGA r²SCAN and the screened hybrid HSE06 each relaxed all the atoms, at a fixed lattice. The learned potential PET-MAD, which knows no charge, relaxed 12 starts of the bare defect and 13 with the passivant, and proposed their forms. Rough neutral single points, and then the relaxed states' orbitals, suggested which charges could be stable with the Fermi level between about -1.6 and 4.7 eV on HSE06's scale below. No charge past ±4 was tried, nor past ±2 in a cell that differs from the clean one only by an O atom or an added H. r²SCAN relaxed the likeliest forms, and any that were built by rule, with the charge +1, 0 or −1 when bare and 0 with the passivant. In each charge that the passivated one held, it also relaxed any new form among the lowest two that another learned potential found from those forms and 32 or more distortions. HSE06 relaxed the lowest of them, and further starts. Each charge's lowest state was then solved again with a free spin and a search for lower electronic states. A charge counts only if it stays at the defect, and its periodic images are removed by this study's own solution of Komsa and Pasquarello's model for layered dielectrics. The single points are only of the charges that HSE06 holds. So small a cell can't show a shallow level. A layer's band edges are calculated apart, in the same functional on a k-mesh, and lined up by the potential at its inner atoms. They are the bulk material's, and lack a thin layer's confinement, though a monolayer's are those of the lone sheet. A crystal's have r²SCAN's shift from spin–orbit coupling, which nothing else has, and a glass's lie in the tails of its bands. No energy has vibrations or temperature.", "known_errors": "Against 10 measured activation energies of H₂'s reaction with dangling bonds and of the H's loss, with zero-point terms, HSE06 was 0.35 eV off on average (16% of their size). That missed our marks, but beat predicting no change between like cases. The others' mean misses were: HISS 0.36 eV (17%), r²SCAN 0.39 eV (18%). At the Si and Ge of a channel, its barriers counted from H₂ in the gas were on average 0.33 eV too low (21%), and its energies to free an H atom 0.48 eV too high (18%). Some of the measured barriers count from H₂ dissolved in the oxide, which could move that first error by 0.1 eV (6%) either way. Those are all in Si, SiGe, SiC or SiO₂, and no other material's, passivant's or step's energy was checked. r²SCAN's anharmonic X–H stretches were on average 2.6% from 12 measured ones, some of them on free surfaces. That failed our check, as it did no better between like cases than predicting no change. Against 10 measured levels of dangling bonds at Si and SiC under SiO₂, HSE06 was 0.58 eV off on average (28% of the gap). That failed our check, as it did no better between like cases than predicting no change. On Si its +1/0 levels were on average 0.31 eV too low (28%), and its 0/−1 levels 0.13 eV too high (12%). On SiC those of a C adatom over a second-layer C, which may not be the measured centre, were 2.01 eV too high (62%). On the hollow site, which was tried afterwards, its +1/0 level was 0.43 eV too low (13%), and its 0/−1 level 0.92 eV too high (28%). Against 46 measured levels of main-group defects in bulk crystals, placed in the middle of such stacks' channels, HSE06 gave a value for 43, and was 0.13 eV off on average (7% of the gap). That missed our marks, but beat predicting no change between like cases. Against 24 measured levels of transition metals placed likewise, HSE06 was 0.18 eV off on average (13% of the gap). That passed our check. Against 9 measured levels in insulators, which are less surely assigned, HSE06 gave a value for 7, and was 0.54 eV off on average (8% of the insulator's calculated gap), mostly too low. That missed our marks, but beat predicting no change between like cases. Against 36 measured valence offsets at insulators, HSE06 was 0.73 eV off on average (36% of their size), mostly too low. That missed our marks, but beat predicting no change between like cases. HSE06's isotropic hyperfine couplings were a median of 22% from 9 measured ones. That missed our marks, but beat predicting no change between like cases. This stack's HSE06 barrier for holes from 4H-SiC into amorphous SiO₂, at its (0001) face, is 0.59 eV (21%) under the median of 4 laboratories' measurements, which span 1.1 eV. This stack's HSE06 barrier for electrons from the valence edge of 4H-SiC into amorphous SiO₂, at its (0001) face, is 0.77 eV (13%) under one laboratory's measurement. A 4×4 k-mesh moved r²SCAN's formation energies of seven defects by up to 0.03 eV (about 1%) in a stack on Si that is 12 Å wide, and a Si vacancy's by 0.18 eV (about 5%) in one of 11 Å. The search for forms had one round unless the method says two, and it can miss a lower one, above all in a glass. After one round, a harder search put some charge over 0.1 eV lower in r²SCAN in 18 of 70 random defects, by 0.55 eV on average (19% of those formation energies) and up to 1.3. After two, a third round did so in 8 of 50 others, by 0.47 eV on average (23% of those formation energies) and up to 1.0. A state with fewer than two unpaired electrons had our DFT code's light search for lower electronic states, and its standard one lowered none of 180 such states. In 139 defects, VASP's r²SCAN levels on the same structures differed by 0.02 eV on average (0.8% of the first layer's HSE06 gap). In 73 cases drawn at random, a wider search from another seed found a passivated form over 0.1 eV lower in r²SCAN for 21, by up to 3.44 eV (74% of its binding energy). In 69 cases, VASP's r²SCAN binding energy on the same structures differed by 0.03 eV on average (0.5%).", "notes": ["The passivated site is the clean stack's own, which was built round this H.", "In each charge the search preferred forms in which the passivant stays as a cap on that atom. One with other bonds can be lower.", "The lone interstitial: In HSE06's charge +1 it brings the new bond C98–H281. In HSE06's charge −1 it brings the new bonds Si78–H281, Si79–H281 and Si83–H281.", "Bare: At a level outside the gap of 4H-SiC, one of the two charges would in time give its carrier to those bands. It stays at the defect here, since this thin cell's gap is wider or its own atoms hold it.", "With the passivant: No other charge was run, as no form had an orbital at the defect that could take one in that range. This cell can't show a shallow level."], "conventions": "Edges, levels and orbitals count from each functional's own valence edge of 4H-SiC, where that layer comes nearest to the bare defect, though a lone interstitial inside that layer counts from the edge at its own place. A built-in field makes that edge vary with depth, which moves any energy that changes the charge. A binding energy is what it takes to remove the passivant, and a reaction energy is negative where passivation gives energy off. An energy at an edge or at mid-gap has the Fermi level there in 4H-SiC, and each defect in its lowest held charge. Atoms keep their numbers in the clean stack, added ones follow those, and z runs across the layers. Each near atom is at its periodic image nearest the defect, so a bond may cross the cell's edge. An IAO charge is an atom's charge in our DFT code's intrinsic atomic orbitals.", "band_edges_eV": {"HSE06": {"4H-SiC": {"valence": 0.0, "conduction": 3.13}, "amorphous SiO₂": {"valence": -2.73, "conduction": 4.74}}, "HISS": {"4H-SiC": {"valence": 0.0, "conduction": 3.67}, "amorphous SiO₂": {"valence": -3.09, "conduction": 5.46}}, "TASK": {"4H-SiC": {"valence": 0.0, "conduction": 2.96}, "amorphous SiO₂": {"valence": -2.5, "conduction": 6.0}}, "r²SCAN": {"4H-SiC": {"valence": 0.0, "conduction": 2.6}, "amorphous SiO₂": {"valence": -2.29, "conduction": 4.08}}, "G₀W₀ from HSE06, in the bulk crystal, on HSE06's scale, with no like correction to the defect's levels": {"known_error": "G₀W₀'s edges aren't shown to be better than the hybrids'. It has no vertex terms or vibrations, its gap of Si is 1.41 eV, or 26% over the 1.12 measured at room temperature, and a start from r²SCAN made seven crystals' gaps 6 to 15% narrower.", "4H-SiC": {"valence": -0.68, "conduction": 3.01}}}, "binding_energy_eV": {"against a free H atom": {"with both in charge 0": {"HSE06": 4.37, "HISS": 4.4, "r²SCAN": 4.32}, "at the valence edge": {"HSE06": 4.37, "HISS": 4.4, "r²SCAN": 4.32}, "at mid-gap": {"HSE06": 4.37, "HISS": 4.4, "r²SCAN": 4.23}, "at the conduction edge": {"HSE06": 2.82, "HISS": 2.72, "r²SCAN": 2.93}}, "against interstitial H, as found at one place 7.2 Å into the 4H-SiC": {"at the valence edge, where HSE06 gives that the charge +1": {"HSE06": 2.64, "r²SCAN": 2.95}, "at mid-gap, where HSE06 gives that the charge +1": {"HSE06": 4.21, "r²SCAN": 4.17}, "at the conduction edge, where HSE06 gives that the charge −1": {"HSE06": 1.71, "r²SCAN": 1.88}}}, "reaction_energy_at_mid-gap_eV": {"exchanging atoms with H₂ molecules": {"HSE06": -2.1, "HISS": -2.14, "r²SCAN": -1.89}}, "effect on the gap of 4H-SiC": {"bare, it has a deep level in the gap; with the passivant, it is neutral across the gap": ["HSE06", "HISS", "r²SCAN"]}, "lowest_held_charges_as_the_Fermi_level_rises_through_that_gap": {"bare": {"HSE06": ["0", "−1"], "HISS": ["0", "−1"], "TASK": ["0", "−1"], "r²SCAN": ["0", "−1"]}, "passivated": {"HSE06": ["0"], "HISS": ["0"], "r²SCAN": ["0"]}}, "charge_transition_levels_eV": {"bare": {"+1/0": {"HSE06": -0.26, "HISS": -0.24, "TASK": -0.38}, "0/−1": {"HSE06": 1.58, "HISS": 1.99, "TASK": 1.22, "r²SCAN": 1.21}}, "passivated": "No deep level was found."}, "agreement_of_the_functionals": {"spread_of_the_binding_energy_at_mid-gap": "0.17 eV, or 4% of HSE06's binding energy", "all_give_the_reaction_with_the_elements_one_sign": true, "all_give_one_effect_on_the_gap": true}, "bare_at_mid-gap_in_HSE06": [{"charge": "0", "net_spin_moment_mu_B": 1, "atoms": [{"atom": "C2", "bonds_angstrom": {"Si16": 1.843, "Si18": 1.843, "Si28": 1.846}, "bond_angles_degrees": [114.6, 115.1, 115.6], "iao_charge": -0.84, "iao_charge_in_the_clean_stack": -1.0}], "largest_move_of_a_host_atom_angstrom": {"within 5 Å": 0.15, "beyond": 0.03}, "hirshfeld_spins": {"C2": 0.59}, "hyperfine_couplings_MHz": [{"atom": "C2", "isotope": "C-13", "isotropic": 102.7, "principal_values": [38.7, 38.7, 230.6]}, {"atom": "Si16", "isotope": "Si-29", "isotropic": 32.1, "principal_values": [31.0, 31.4, 33.9]}, {"atom": "Si18", "isotope": "Si-29", "isotropic": 31.6, "principal_values": [30.5, 30.9, 33.4]}, {"atom": "Si28", "isotope": "Si-29", "isotropic": 31.7, "principal_values": [30.8, 31.0, 33.3]}], "localised_orbitals": [{"eV": 2.04, "spin": "down", "filling": 0.0, "share_on_the_near_atoms": 0.86, "largest_shares": {"C2": 0.53}}], "included_correction_for_periodic_images_eV": 0.0}], "passivated_in_HSE06": [{"charge": "0", "net_spin_moment_mu_B": 0, "atoms": [{"atom": "C2", "bonds_angstrom": {"H185": 1.094, "Si18": 1.866, "Si16": 1.866, "Si28": 1.872}, "bond_angles_degrees": [107.5, 107.7, 107.8, 110.7, 111.0, 111.8], "iao_charge": -1.0, "iao_charge_in_the_clean_stack": -1.0}, {"atom": "H185", "bonds_angstrom": {"C2": 1.094}, "iao_charge": 0.21, "iao_charge_in_the_clean_stack": 0.21}], "distances_across_the_defect_angstrom": {"C2–H185": 1.09}, "largest_move_of_a_host_atom_angstrom": {"within 5 Å": 0.0, "beyond": 0.01}, "included_correction_for_periodic_images_eV": 0.0, "near_atoms_angstrom": {"C2": [0.0, -0.01, 0.55], "H185": [0.0, 0.01, -0.55], "Si18": [1.7, 0.5, 1.12], "Si16": [-0.42, -1.75, 1.08], "Si28": [-1.29, 1.21, 1.14], "O250": [-1.87, -0.64, -1.86], "O279": [0.32, 2.02, -1.82], "O274": [1.78, -1.51, -1.93], "C5": [2.09, 2.23, 0.46], "C10": [-2.98, 0.68, 0.47], "C4": [2.99, -0.7, 0.44], "C1": [0.89, -2.95, 0.42], "Si198": [-2.84, 0.57, -1.37], "Si210": [1.86, 2.23, -1.37], "Si200": [-0.97, 2.82, -1.31], "C31": [-0.43, -1.74, 2.98], "C33": [1.71, 0.49, 3.0], "C43": [-1.29, 1.22, 3.02], "Si47": [0.0, -0.02, 3.62]}}], "hydrogen's_vibrations_in_r²SCAN": {"charge": "0", "stretches_with_only_that_bond's_atoms_moving_per_cm": [{"bond": "C2–H185", "length_angstrom": 1.095, "with_H": {"harmonic": 3050, "anharmonic_fundamental": 2931}, "with_D": {"harmonic": 2239, "anharmonic_fundamental": 2174}}], "harmonic_modes_of_its_H_with_all_other_atoms_held_per_cm": [964, 969, 2944], "their_zero_point_energy_eV": {"H": 0.302, "D": 0.214}}, "run_times": ["r²SCAN relaxation in our DFT code, 27 runs (279 to 281 atoms): 42 to 247 s each on 16 vCPUs (AMD EPYC, Intel Xeon).", "search of the defect's forms with the learned potential PET-MAD, 4 runs (279 to 281 atoms): 249 to 588 s each on 16 vCPUs (AMD EPYC, Intel Xeon).", "r²SCAN single point with a search for lower states in our DFT code, 9 runs (279 to 281 atoms): 97 to 717 s each on 16 vCPUs (AMD EPYC, Intel Xeon).", "r²SCAN rough single points on the proposed forms in our DFT code, 9 runs (279 to 281 atoms): 60 to 99 s each on 16 vCPUs (AMD EPYC).", "HSE06 relaxation in our DFT code, 2 runs (280 atoms): 202 to 280 s each on 16 vCPUs (AMD EPYC).", "HSE06 single point with a search for lower states in our DFT code, 6 runs (279 to 281 atoms): 28 to 41 s each on one H200.", "HSE06 relaxation in our DFT code, 8 runs (279 to 281 atoms): 12 to 23 s each on one H200.", "HISS single point with a search for lower states in our DFT code, 4 runs (279 to 280 atoms): 49 to 70 s each on one H200.", "TASK single point with a search for lower states in our DFT code, 4 runs (279 to 280 atoms): 91 to 1,307 s each on 16 vCPUs (AMD EPYC, Intel Xeon).", "relaxations with a learned potential, and not DFT, 7 runs (280 to 281 atoms): 6 to 17 s each on one shared H100.", "HSE06 single point with a search for lower states in our DFT code (280 atoms): 617 s on 32 vCPUs (AMD EPYC).", "HISS single point with a search for lower states in our DFT code (280 atoms): 458 s on 32 vCPUs (AMD EPYC).", "r²SCAN displacements of hydrogen in our DFT code (280 atoms): 342 s on 16 vCPUs (Intel Xeon).", "HSE06 single point with a search for lower states in our DFT code (281 atoms): 32 s on one H100."]}